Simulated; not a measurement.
{"formula": "Ti2NbAlB8", "space_group": "P6/mmm", "property": "Bader charges", "method": {"name": "r²SCAN, with Bader's analysis of the density", "program": "our DFT code", "known_error": "In our tests on over 100 crystals, our DFT code's and VASP's mean charges of an element differed by 0.01 e in the median, and by about 0.3 e at most, in perchlorates, where our DFT code's match a calculation with all the electrons."}, "notes": ["Sites are numbered by element in the order of the structure's list, and are given only where an element's atoms differ by 0.05 e or more.", "A Bader charge is not an oxidation state: in a salt it's usually smaller, and in an alloy it also counts how the atoms share the space.", "Our own script averages the atoms' charges, and gives any maximum of the density on a bond between two like atoms of a non-metal or metalloid to those atoms.", "Electrons between the atoms, as in an electride, count as an atom's unless the density has a maximum there."], "values": {"mean_charges_e": {"Ti": 1.52, "Nb": 1.4, "Al": 2.36, "B": -0.85}, "charges_of_unlike_sites_e": {"B1": -0.75, "B2": -0.95}, "mean_basin_volumes_Å3": {"Ti": 8.4, "Nb": 11.3, "Al": 4.2, "B": 9.0}}, "structure": {"cell": {"a": 3.03, "c": 13.137}, "sites": [["Ti", "2e", 0, 0, 0.2478], ["Nb", "1a", 0, 0, 0], ["Al", "1b", 0, 0, 0.5], ["B", "4h", "1/3", "2/3", 0.1296], ["B", "4h", "1/3", "2/3", 0.377]], "relaxed_in": "r²SCAN", "starting_structure": "a calculated one, made by putting other elements into a structure from the Materials Project or the Crystallography Open Database and relaxing it with the learned potential PET-OMat"}, "ground_state": {"method": "r²SCAN", "program": "our DFT code", "energy_above_hull_meV_per_atom": 34, "magnetic_order": "none"}, "run_times": {"this_property": ["Our DFT code, r²SCAN single point with Bader charges (12 atoms, 1,024 k-points): 18 s on 4 vCPUs (AMD EPYC)."]}}